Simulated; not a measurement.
{"formula": "AgCu2TaSe4", "space_group": "P-42m", "property": "point defect", "of": {"defect": "Cu vacancy"}, "method": {"name": "r²SCAN+rVV10 supercell at one k-point, searched from several starting structures in PBEsol, corrected for its size, and set against HSE06's band edges", "program": "VASP 6.6.1, with our DFT code for the band edges and the permittivity, and pydefect 0.10.1 for the correction"}, "notes": ["Charges from +1 to −1 were calculated, in a supercell of 48 atoms whose images lie 10.0 Å apart. There, at one mean-value k-point, away from Γ, VASP relaxed five defect structures with PBEsol, and then, with r²SCAN+rVV10, the best at each charge that the defect held. A relaxation stops, often at its first step in the second functional, once it is predicted to gain under 4 meV more in the first or 8 meV in the second, and that gain is counted. One that runs out of steps may have up to 50 meV left. The size correction (after Kumagai and Oba) uses a static permittivity of 6.1 to 6.7 by axis.", "The remaining notes are on the crystal's structure and ground state.", "r²SCAN+rVV10 puts Cu's and Ag's filled d levels too high, so such a compound's gap is typically 0.6 to 1.1 eV too narrow, and can close."], "caution": "Some of these results are doubtful; see the notes after them.", "values": {"host_band_gap_eV": 2.31, "stable_charges": [0, -1], "transition_levels": [{"charges": "0/-1", "above_valence_band_eV": 0.2, "below_conduction_band_eV": 2.11, "kind": "probably a shallow acceptor"}], "formation_energy_with_fermi_level_at_valence_band_top_eV": {"0": 1.03, "-1": 1.23}, "formation_energy_with_fermi_level_in_mid_gap_eV": 0.07, "growth_for_these_energies": {"favours_the_defect": "most", "chemical_potentials_from_elements_at_0_K_eV": {"Cu": -0.47}, "in_equilibrium_with": ["solid Ag₂Se from the Materials Project", "solid CuTaSe₃ (structure by analogy)", "solid Cu₃TaSe₄ from the Materials Project", "solid AgSe₂ (structure by analogy)"]}, "opposite_growth": {"chemical_potentials_from_elements_at_0_K_eV": {"Cu": -0.31}, "in_equilibrium_with": ["elemental Ag", "solid Ag₂Se from the Materials Project", "solid CuTaSe₃ (structure by analogy)", "solid Cu₃TaSe₄ from the Materials Project"], "adds_to_formation_energy_eV": 0.16}, "unpaired_electrons": {"0": 1, "-1": 0}}, "structure": {"cell": {"a": 5.651, "c": 6.056}, "sites": [["Ag", "1a", 0, 0, 0], ["Cu", "2f", 0.5, 0, 0.5], ["Ta", "1c", 0, 0, 0.5], ["Se", "4n", 0.2555, 0.2555, 0.2748]], "relaxed_in": "r²SCAN+rVV10", "starting_structure": "a calculated one, made by putting other elements into a structure from the Materials Project or the Crystallography Open Database and relaxing it with the learned potential PET-OMat"}, "ground_state": {"method": "r²SCAN+rVV10", "program": "our DFT code", "energy_above_hull_meV_per_atom": 0, "magnetic_order": "none"}, "notes_on_the_results": {"notes": ["Aligned by the mean electrostatic potential, HSE06's valence-band top lies 0.43 eV below r²SCAN+rVV10's, and its conduction-band bottom 0.21 eV above r²SCAN+rVV10's, whose gap is 1.68 eV with the supercell's settings. These values leave out spin–orbit coupling, which narrows the ground state's gap by 0.03 eV. Unless it is said below, a deep level stays put while those edges move, so its depth changes by that edge's shift.", "At a charge of 0 the hole has a wide orbital made of the band's own states, so that hole's energy is counted from the valence-band top, and moves with it from r²SCAN to HSE06.", "At a charge of −1, its 4 nearest Se (at first 2.42 Å away) move about 0.05 Å inwards, and its 2 nearest Ta (at first 2.83 Å away) move by under 0.05 Å on average. At a charge of 0, with one unpaired electron, its 4 nearest Se (at first 2.42 Å away) move about 0.05 Å inwards, and its 2 nearest Ta (at first 2.83 Å away) move about 0.05 Å inwards.", "The following capture's numbers are only for information, and aren't settled, since a carrier has a wide orbital, which so small a cell confines. At a charge of 0 the defect can capture an electron from the conduction-band bottom, which frees 2.11 eV. The atoms then move, by 0.5 amu^½ Å in mass-weighted distance, and give 0.02 eV to phonons, so the emission peaks at 2.09 eV. They relax too little within the cell for the phonons' energy to be told from noise, but by a classical estimate the band is 0.08 eV wide at half its height at 300 K. The two states' parabolas cross 54.0 eV up, which is the classical barrier to capture without light. Any error in HSE06's gap passes into these energies.", "With the Fermi level at the valence-band top, the formation energy is 1.23 eV at a charge of +1. By these runs that charge is never stable, and in a larger cell the defect may not keep it.", "With the Fermi level less than 1.08 eV below the conduction-band bottom its energy is below zero, so it would form until it had pushed the Fermi level back.", "The level (0/−1) is probably shallow, since nearly all of its depth is the correction for the cell's size."], "on_the_method": {"known_error": "This sort of defect wasn't checked systematically, but donors' levels deeper than 0.1 eV were 0.4 eV from measured ones on average, and anion vacancies' 0.6 eV; formation energies were 0.5 eV off for Schottky and Frenkel pairs, nearly all in halides, and a like calculation of neutral oxygen vacancies was 0.8 eV off."}}, "run_times": {"this_property": ["Our DFT code, r²SCAN single point, 2 runs (8 atoms): 6 s (48 k-points) and 15 s (192 k-points) on 4 vCPUs (AMD EPYC).", "Our DFT code, r²SCAN single point with band energies, 2 runs (8 atoms, 48 k-points): 6 s (bands at 13 k-points) and 16 s (bands at 41 k-points) on 4 vCPUs (AMD EPYC).", "Our DFT code, HSE06 single point with band energies (8 atoms, 54 k-points, bands at 8 k-points): 92 s on 16 vCPUs (Intel Xeon).", "Our DFT code, r²SCAN single point with band energies (8 atoms, 5×5×5 k-mesh, bands at 4 k-points): 7 s on 4 vCPUs (AMD EPYC).", "Our DFT code, r²SCAN DFPT Γ-point phonons, permittivity and Born charges with their ground state (8 atoms, 5×5×5 k-mesh, further k-points of its own for the field's response): 52 s on 16 vCPUs (Intel Xeon).", "pydefect, finite-size charge corrections, 7 runs: 2 s each on 4 vCPUs (AMD EPYC), summing to 14 s.", "Its runs, timed or not, include those on the perfect crystal, and any on an element, but not those behind its hull of competing phases."]}}